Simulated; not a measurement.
{"formula": "SrMg6Ag2", "space_group": "P4/mmm", "property": "electric field gradients and quadrupole couplings", "method": {"name": "r²SCAN", "program": "dft", "known_error": "In our tests on 74 crystals, 83 quadrupole couplings of various elements lay typically 10% from the measured ones, and within 25% four times in five, though small ones can be far off."}, "notes": ["The gradients are for atoms at rest. Vzz is the tensor's principal value of largest size. A coupling is the size of eQVzz/h, for the isotope's tabulated quadrupole moment Q (Stone, IAEA, INDC(NDS)-0833, 2021). A site's number counts its element's sites in the structure's order."], "caution": "Some of these results are doubtful; see the notes after them.", "structure": {"cell": {"a": 4.517, "c": 10.534}, "sites": [["Sr", "1a", 0, 0, 0], ["Mg", "1b", 0, 0, 0.5], ["Mg", "1d", 0.5, 0.5, 0.5], ["Mg", "4i", 0, 0.5, 0.2883], ["Ag", "2h", 0.5, 0.5, 0.1316]], "relaxed_in": "r²SCAN", "starting_structure": "a calculated one from the Alexandria database"}, "values": {"sites": {"Sr": {"Vzz_1e21_V_per_m2": 2.28, "asymmetry": 0.0, "isotope": "87Sr", "quadrupole_coupling_size_MHz": 16.8, "highest_NQR_line_MHz": 2.8}, "Mg1": {"Vzz_1e21_V_per_m2": -0.01}, "Mg2": {"Vzz_1e21_V_per_m2": 0.26, "asymmetry": 0.0, "Vzz_axis": "along c", "isotope": "25Mg", "quadrupole_coupling_size_MHz": 1.24, "highest_NQR_line_MHz": 0.373}, "Mg3": {"Vzz_1e21_V_per_m2": -0.52, "asymmetry": 0.93, "Vzz_axis": "at right angles to c", "isotope": "25Mg", "quadrupole_coupling_size_MHz": 2.51, "highest_NQR_line_MHz": 0.671}, "Ag": {"Vzz_1e21_V_per_m2": -4.45, "asymmetry": 0.0}}}, "ground_state": {"method": "r²SCAN", "program": "dft", "energy_above_hull_meV_per_atom": 36, "magnetic_order": "none"}, "notes_on_the_results": {"notes": ["At Mg1, a coarser mesh of k-points changes the gradient by 101%.", "At Mg2, a coarser mesh of k-points changes the gradient by 6%.", "At Sr and Ag, a coarser mesh of k-points may change the gradient by up to a quarter, or by 0.04 × 10²¹ V/m² where it is small.", "At Mg1 the asymmetry comes out as 0.00, with Vzz along c, and 25Mg's coupling and highest NQR line as 0.038 and 0.011 MHz. Only Vzz is given as a value, and it shows only that the gradient is near zero, since in a metal so small a one may be mostly the k-mesh's noise.", "Where the asymmetry is near 1, Vzz's sign and axis say little."]}, "run_times": {"this_property": ["r²SCAN single point with electric field gradients (9 atoms, 1,960 k-points): 12 s on 16 vCPUs (AMD EPYC).", "r²SCAN single point with electric field gradients (9 atoms, 864 k-points): 17 s on 4 vCPUs (AMD EPYC).", "Together these used 4.3 vCPU-minutes."]}}